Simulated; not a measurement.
{"formula": "Rb5Zr4F21", "space_group": "P2_1", "property": "orbital make-up of the electronic states", "method": {"name": "r²SCAN, with Löwdin's projections of the states", "program": "our DFT code", "known_error": "In our tests on 61 crystals, our DFT code and VASP agreed within 0.05 eV on a centre and 1 point on a share nine times in ten, but another choice of orbitals often changes a share by 10 to 60% of itself, and typically moves a centre by 0.1 eV, or by 0.3 for an early metal's d and 0.7 for a metal's p."}, "notes": ["Our DFT code projects the states on free atoms' orbitals, made orthogonal by Löwdin's method, and our own script averages over energy, so counts and shares are approximate.", "A shell's centre is the mean energy of the middle 80% of its filled states, over all its element's atoms, and its marks are the means around their 10% and 90% points. Its count includes its share of the bonds, so a formally empty shell has one too.", "What a shell has below the lowest energy that is counted, as in the 2s bands of N, O and F, is left out, so its count can be short.", "Energies are from the valence-band top, and states are counted down to −12 eV, or −17 for Rb 4p. A shell may have gaps between its marks, so its centre is a mean and needn't be a level. Weight in a distant band can pull a mark far out, and the centre too.", "The shares of the highest filled and the lowest empty state are means over any states that are degenerate with them. Those within 0.3 eV can differ, since a flatter band nearby can outweigh that state.", "The rest of the states lies in shells that aren't named, such as most elements' outer s, or in no orbital, as between the atoms. Most metals' empty p shells aren't projected on, so their neighbours' counts and shares take in part of that weight.", "These states are calculated without spin–orbit coupling, which would split Rb 4p.", "The remaining notes are on the crystal's structure and ground state.", "The gap of a halide in r²SCAN is typically 25 to 35% too narrow, by our tests."], "values": {"filled_shells": {"Rb 4p": {"electrons_per_atom": 6.0, "centre_eV": -6.55, "lower_mark_eV": -6.7, "upper_mark_eV": -6.2}, "Zr 4d": {"electrons_per_atom": 1.5, "centre_eV": -2.73, "lower_mark_eV": -3.7, "upper_mark_eV": -1.6}, "F 2p": {"electrons_per_atom": 5.6, "centre_eV": -1.59, "lower_mark_eV": -3.2, "upper_mark_eV": -0.5}}, "shares_within_0.3_eV_of_the_valence_band_top_percent": {"F 2p": 99, "the rest": 1}, "shares_within_0.3_eV_of_the_conduction_band_bottom_percent": {"Zr 4d": 85, "F 2p": 13, "the rest": 3}, "shares_of_the_highest_filled_state_percent": {"F 2p": 99, "the rest": 1}, "shares_of_the_lowest_empty_state_percent": {"Zr 4d": 86, "F 2p": 11, "the rest": 2}}, "structure": {"cell": {"a": 7.819, "b": 11.175, "c": 11.574, "beta": 98.42}, "sites": [["Rb", "2a", 0.0248, 0, 0.2431], ["Rb", "2a", 0.1616, 0.6639, 0.3984], ["Rb", "2a", 0.1905, 0.8468, 0.9542], ["Rb", "2a", 0.2817, 0.5093, 0.1099], ["Rb", "2a", 0.3171, 0.9622, 0.6106], ["Zr", "2a", 0.1707, 0.291, 0.4113], ["Zr", "2a", 0.213, 0.1857, 0.9095], ["Zr", "2a", 0.4669, 0.6466, 0.7754], ["Zr", "2a", 0.4974, 0.826, 0.268], ["F", "2a", -0.0051, 0.2805, 0.2705], ["F", "2a", 0.0111, 0.3769, 0.499], ["F", "2a", 0.063, 0.0809, 0.7929], ["F", "2a", 0.0406, 0.1172, 0.005], ["F", "2a", 0.1027, 0.1317, 0.4689], ["F", "2a", 0.1128, 0.3478, 0.9391], ["F", "2a", 0.2322, 0.264, 0.7431], ["F", "2a", 0.2559, 0.7788, 0.187], ["F", "2a", 0.2835, 0.4316, 0.3479], ["F", "2a", 0.2981, 0.6184, 0.8838], ["F", "2a", 0.3348, 0.6936, 0.6219], ["F", "2a", 0.3233, 0.179, 0.3195], ["F", "2a", 0.3386, 0.1992, 0.086], ["F", "2a", 0.344, 0.8916, 0.3787], ["F", "2a", 0.3437, 0.4822, 0.701], ["F", "2a", 0.3634, 0.3013, 0.5512], ["F", "2a", 0.381, 0.0526, 0.9104], ["F", "2a", 0.3861, 0.9898, 0.1741], ["F", "2a", 0.4327, 0.8218, 0.8], ["F", "2a", 0.4556, 0.2927, 0.905], ["F", "2a", 0.4809, 0.6514, 0.3031]], "relaxed_in": "r²SCAN", "starting_structure": "a measured one from the Crystallography Open Database"}, "ground_state": {"method": "r²SCAN", "program": "our DFT code", "energy_above_hull_meV_per_atom": 9, "magnetic_order": "none"}, "notes_on_the_results": {"notes": ["The highest energy at which Rb 4p holds most of the states is −6.28 eV, and the next band begins 2.20 eV above that."]}, "run_times": {"this_property": ["Our DFT code, r²SCAN single point with density of states (60 atoms, 36 k-points, 175-point k-mesh for the density of states): 7.6 min on 16 vCPUs (Intel Xeon)."]}}